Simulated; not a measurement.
{"formula": "ScB2", "space_group": "P6/mmm", "property": "relaxed structure and ground state", "method": {"name": "PBEsol", "program": "VASP 6.6.1", "in_general": "The crystal is relaxed with density functional theory in VASP, a plane-wave PAW code, using PBEsol, a GGA functional, with spin. DFT starts from a learned potential's guess (PET-MAD or PET-OMat) where that lies near the starting structure, and from the starting structure too where the guess goes far. A few collinear magnetic orders are tried wherever a moment survives, and the relaxation keeps the starting symmetry unless such an order lowers it. All this is at 0 K, for perfectly ordered crystals, without zero-point energy, spin–orbit coupling, a Hubbard U or long-range dispersion forces. VASP gives the energies, forces and stresses, and our own optimiser moves the atoms and the cell, with the stress corrected for the finite cutoff."}, "structure": {"cell": {"a": 3.126, "c": 3.485}, "sites": [["Sc", "1a", 0, 0, 0], ["B", "2d", "1/3", "2/3", 0.5]], "relaxed_in": "PBEsol", "starting_structure": "a measured one from the Crystallography Open Database", "before_relaxation": {"space_group": "P6/mmm", "cell": {"a": 3.15, "c": 3.52}, "sites": [["Sc", "1a", 0, 0, 0], ["B", "2d", "1/3", "2/3", 0.5]]}}, "values": {"volume_Å3_per_atom": 9.83, "density_g_per_cm3": 3.75, "formation_energy_eV_per_atom": -0.894, "band_gap_eV": 0.0, "magnetic_order": "none"}, "measured": ["Measured at an unlisted temperature: a = 3.150 Å and c = 3.520 Å (Inorganic Materials (USSR) 3, 1304, 1967; COD 1510831). The relaxed volume is 2.5% smaller."], "notes_on_the_results": {"notes": ["Relaxed ScB₂: space group P6/mmm, 3 atoms in the primitive cell, 9.83 Å³ per atom, 3.75 g/cm³", "Neighbours: Sc has 12 B at 2.51 Å and 8 Sc (6 at 3.13 and 2 at 3.49 Å). B has 3 B at 1.80 Å and 6 Sc at 2.51 Å.", "Formation energy: −0.894 eV per atom, from hcp Sc (space group P6_3/mmc) and α-rhombohedral B (space group R-3m).", "Magnetism: no moments. No lower state came from starting with parallel spins.", "Band gap (PBEsol): none, so it is a metal. The density of states at the Fermi level, averaged over about 0.1 eV, is 0.32 per eV per atom."]}, "run_times": {"this_calculation": ["VASP, PBEsol single point, 3 runs (3 atoms, light settings): from 9 s (900 k-points) to 11 s (900 k-points, spin-polarised) on 16 vCPUs, summing to 30 s.", "The learned potential PET-OMat, finite-difference Hessian to precondition DFT's relaxation, 2 runs (3 atoms): 8 to 10 s each on 4 vCPUs (AMD EPYC).", "VASP, PBEsol relaxation, 2 runs (3 atoms): 21 s (900 k-points, 4 steps) and 31 s (4,335 k-points, 3 steps) on 16 vCPUs.", "VASP, PBEsol single point with band energies (3 atoms, 1,859 k-points, bands at 288 k-points): 17 s on 16 vCPUs (AMD EPYC).", "Together these used 28 vCPU-minutes."]}}